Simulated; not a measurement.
{"formula": "Ag2CoBr4", "space_group": "I-42m", "property": "effective masses", "method": {"name": "r²SCAN+U+rVV10 without spin–orbit coupling or phonons, as the bare bands' conductivity masses, averaged over each edge's carriers at 300 K", "program": "The DFT code and BoltzTraP2 26.3.1", "known_error": "We have no test on magnets, whose masses depend strongly on the functional and the U."}, "notes": ["A carrier's mass is the harmonic mean over directions.", "The distance to the next band is the least at one k-point, among the states within 0.1 eV of the edge.", "The moments are held in their order, which a real crystal may have lost at 300 K. Another order, even of nearly the same energy, can halve or double a heavy mass.", "These masses can depend strongly on the U, and with the same U two codes differed by a quarter in one of our tests. Real carriers in such a crystal may hop as small polarons, which are left out.", "The remaining notes are on the crystal's structure and ground state.", "In our tests on five chlorides and bromides, the gap in r²SCAN with a U was up to 1.5 eV too narrow.", "r²SCAN+U+rVV10 can choose the wrong magnetic order, or give one to a crystal that really has none."], "caution": "The crystal's structure or ground state is in some doubt; see the notes after the results.", "structure": {"cell": {"a": 6.871, "c": 7.975}, "sites": [["Ag", "4c", 0, 0.5, 0], ["Co", "2a", 0, 0, 0], ["Br", "8i", 0.2157, 0.2157, 0.1555]], "relaxed_in": "r²SCAN+U+rVV10 (U = 2.3 eV on Co)", "starting_structure": "a calculated one from the Alexandria database"}, "values": {"electron_mass_mₑ": 0.57, "electron_masses_by_direction_mₑ": {"in the ab plane": 0.54, "along c": 0.65}, "electron_density_of_states_mass_mₑ": 0.46, "effective_density_of_conduction_states_at_300_K_per_cm3": 7.9e+18, "distance_to_the_next_conduction_band_of_its_spin_eV": 0.17, "hole_mass_mₑ": 2.7, "hole_masses_by_direction_mₑ": {"in the ab plane": 3.0, "along c": 2.3}, "hole_density_of_states_mass_mₑ": 2.6, "effective_density_of_valence_states_at_300_K_per_cm3": 1.1e+20, "distance_to_the_next_valence_band_of_its_spin_eV": 0.01}, "ground_state": {"method": "r²SCAN+U+rVV10", "program": "dft", "energy_above_hull_meV_per_atom": 63, "magnetic_order": "antiferromagnetic"}, "notes_on_the_results": {"notes": ["The magnetic cell is twice as large as the crystal's primitive cell. That folds the bands, so the next band can be the same one, brought from another wavevector.", "The remaining notes are on the crystal's structure and ground state.", "The crystal's relaxation moved far from the starting structure."]}, "run_times": {"this_property": ["r²SCAN+U+rVV10 single point with band energies, 6 runs (14 atoms, 96 k-points, spin-polarised): from 14 s (bands at 24 k-points) to 1.9 min (bands at 320 k-points) on 16 vCPUs, summing to 5.7 min.", "BoltzTraP2, band interpolation and Boltzmann transport (14 atoms, 20 bands, 406 irreducible k-points): 13 s on 4 vCPUs (Intel Xeon).", "Together these used 92 vCPU-minutes."]}}